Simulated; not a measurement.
{"formula": "Sr2YCu3O7", "space_group": "Pmmm", "property": "plasma frequency and Fermi velocity", "method": {"name": "r²SCAN", "program": "The DFT code and BoltzTraP2 26.3.1", "known_error": "In our tests on 28 metals, its plasma frequencies missed the measured ones by 13% in the median and were mostly too high, most of all in the magnets Fe and FeSn, at 1.7 and 2.6 times the measured."}, "notes": ["BoltzTraP2 interpolated the bands from 288 irreducible k-points. The sums over the Fermi surface are at 300 K, without spin–orbit coupling. The plasma frequency is Drude's, unscreened. All electrons are taken to have one mean free path λ, which isn't calculated. Correlations that make electrons heavier are left out.", "These are the figures of the magnetic order that is given, and can change much with that order.", "The remaining notes are on the crystal's structure and ground state.", "Without a U, r²SCAN can turn an insulating oxide or halide with moments into a metal.", "r²SCAN can give a metal moments that are too large, or that the real one lacks, and can choose the wrong order."], "caution": "The crystal's structure or ground state is in some doubt; see the notes after the results.", "values": {"plasma_frequency_eV": 2.4, "rms_fermi_velocity_1e5_m_per_s": 3.85, "resistivity_times_mean_free_path_1e-16_ohm_m2": 34.6, "lowest_plasma_frequency_eV": 0.67, "highest_plasma_frequency_eV": 3.49, "resistivity_times_mean_free_path_along_best_axis_1e-16_ohm_m2": 17.5, "resistivity_times_mean_free_path_along_worst_axis_1e-16_ohm_m2": 300}, "structure": {"cell": {"a": 3.7, "b": 3.84, "c": 11.362}, "sites": [["Sr", "2q", 0, 0, 0.3199], ["Y", "1a", 0, 0, 0], ["Cu", "1h", 0.5, 0.5, 0.5], ["Cu", "2t", 0.5, 0.5, 0.1506], ["O", "1d", 0.5, 0, 0.5], ["O", "2r", 0, 0.5, 0.1243], ["O", "2s", 0.5, 0, 0.1292], ["O", "2t", 0.5, 0.5, 0.3379]], "relaxed_in": "r²SCAN", "starting_structure": "a calculated one from the Materials Project"}, "ground_state": {"method": "r²SCAN", "program": "dft", "energy_above_hull_meV_per_atom": 19, "magnetic_order": "antiferromagnetic"}, "notes_on_the_results": {"notes": ["The plasma frequency is 3.49 eV along b, 2.17 along a and 0.67 along c, with a root mean square of 2.40. On their own k-mesh, these sums have 0.19 states per eV and atom at the Fermi level.", "The resistivity times λ is 17.5 × 10⁻¹⁶ Ω m² along b, 38.5 along a and 300 along c, with a harmonic mean of 34.6.", "The remaining notes are on the crystal's structure and ground state.", "Learned potentials relaxed some other structures of this formula and put them higher, and DFT didn't calculate them, so one may still be lower."]}, "run_times": {"this_property": ["r²SCAN single point with band energies, 5 runs (26 atoms, 297 k-points, spin-polarised): from 47 s (bands at 50 k-points) to 2.1 min (bands at 288 k-points) on 16 vCPUs (AMD EPYC), summing to 8.3 min.", "BoltzTraP2, band interpolation and Boltzmann transport, 3 runs (26 atoms, 12 bands): from 5 s (50 irreducible k-points) to 5 s (288 irreducible k-points) on 4 vCPUs (AMD EPYC), summing to 15 s.", "Together these used 2.2 vCPU-hours."]}}